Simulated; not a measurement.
{"formula": "FeNi", "space_group": "C2/m", "property": "orbital make-up of the electronic states", "method": {"name": "r²SCAN, with Löwdin's projections of the states", "program": "our DFT code", "known_error": "In our tests on 61 crystals, our DFT code and VASP agreed within 0.05 eV on a centre and 1 point on a share nine times in ten, but another choice of orbitals often changes a share by 10 to 60% of itself, and typically moves a centre by 0.1 eV, or by 0.3 for an early metal's d and 0.7 for a metal's p."}, "notes": ["Our DFT code projects the states on free atoms' orbitals, made orthogonal by Löwdin's method, and our own script averages over energy, so counts and shares are approximate.", "A shell's centre is the mean energy of the middle 80% of its filled states, over all its element's atoms, and its marks are the means around their 10% and 90% points. Its count includes its share of the bonds, so a formally empty shell has one too.", "Energies are from the Fermi level, and states are counted down to −12 eV. A shell may have gaps between its marks, so its centre is a mean and needn't be a level. Weight in a distant band can pull a mark far out, and the centre too.", "Densities of states are of both spins, and are converged to about 5%, except beside narrow peaks and in dips. Those at the Fermi level are averaged over about 0.1 eV, so beside a steep edge they take in its tail.", "The rest of the states lies in shells that aren't named, such as most elements' outer s, or in no orbital, as between the atoms. Most metals' empty p shells aren't projected on, so their neighbours' counts and shares take in part of that weight.", "The remaining notes are on the crystal's structure and ground state.", "r²SCAN puts the magnetic metals Cr, Fe and Co too low in energy beside many of their compounds, so one that has been made can seem unstable, most of all where that element is among its competing phases.", "r²SCAN can give a metal moments that are too large, or that the real one lacks, and can choose the wrong order."], "caution": "The crystal's structure or ground state is in some doubt; see the notes after the results.", "structure": {"cell": {"a": 8.32, "b": 2.516, "c": 4.359, "beta": 99.94}, "sites": [["Fe", "4i", 0.1212, 0, 0.3557], ["Ni", "4i", 0.3718, 0, 0.1352]], "relaxed_in": "r²SCAN", "starting_structure": "a calculated one from the Alexandria database"}, "values": {"filled_shells": {"Fe 3d": {"electrons_per_atom": 6.7, "centre_eV": -3.06, "lower_mark_eV": -5.1, "upper_mark_eV": -1.0}, "Ni 3d": {"electrons_per_atom": 8.8, "centre_eV": -2.39, "lower_mark_eV": -4.3, "upper_mark_eV": -1.0}}, "states_at_the_fermi_level_per_eV_per_atom": 0.74, "mean_states_per_eV_per_atom_in_ranges_from_the_fermi_level": {"−1.5 to 0 eV": 1.26, "−0.3 to 0 eV": 0.71, "0 to 0.3 eV": 0.69, "0 to 1.5 eV": 0.79}, "shares_at_the_fermi_level_percent": {"Fe 3d": 45, "Ni 3d": 39, "the rest": 16}, "states_at_the_fermi_level_per_eV_per_atom_of_its_element": {"Fe 3d": 0.67, "Ni 3d": 0.58}}, "ground_state": {"method": "r²SCAN", "program": "our DFT code", "energy_above_hull_meV_per_atom": 46, "magnetic_order": "ferromagnetic"}, "notes_on_the_results": {"notes": ["Within 1.5 eV of the Fermi level the density of states, per eV and atom and averaged over about 0.1 eV, is highest (2.90) at −1.40 eV. Within 1.5 eV of the Fermi level it is lowest (0.65) at +0.25 eV.", "The remaining notes are on the crystal's structure and ground state.", "The crystal lies 46 meV per atom above another structure of this formula, a measured one (COD 9010017) in space group P4/mmm."]}, "run_times": {"this_property": ["Our DFT code, r²SCAN single point with density of states (4 atoms, 1,800 k-points, 10,935-point k-mesh for the density of states, spin-polarised): 67 s on 16 vCPUs (AMD EPYC)."]}}